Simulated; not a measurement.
{"formula": "Mg3NiGa3", "space_group": "C2/m", "property": "relaxed structure and formation energy", "method": {"name": "r²SCAN", "program": "dft", "known_error": "On alloys and other crystals with few anions or none in our tests, it missed measured formation enthalpies by 0.05 eV per atom and volumes by 1.5% on average. Its competing phases and elements may have used any of our builds. Put on one zero, their energies agreed within 0.13 meV per atom in nine of ten, but about one magnetic run in fifty ended in another state."}, "notes": ["A learned potential took the relaxation's first steps, and DFT finished it. No distortion of lower symmetry was looked for, except any that an order of spins or orbitals brings, so the crystal may be unstable against one.", "The hull is built from a list of measured and predicted phases of these elements, in the same method. Most of those were relaxed by a learned potential and then loosely by DFT, which in a few left the potential's cell as it was.", "In our tests the cohesive energies of 22 transition metals missed by 0.4 eV per atom on average, and a compound carries its elements' errors in proportion.", "The states at the Fermi level are averaged over about 0.1 eV.", "A label such as Mg1 counts that element's sites, in the structure's order.", "The formation energy is relative to hcp Mg, ferromagnetic fcc Ni and α-Ga.", "Our list of phases has no other structure of this formula, so none was compared."], "values": {"formation_energy_eV_per_atom": -0.23, "energy_above_hull_meV_per_atom": 33, "cohesive_energy_eV_per_atom": 2.84, "band_gap_eV": 0.0, "states_at_fermi_level_per_eV_per_atom": 0.33, "unenhanced_sommerfeld_coefficient_mJ_per_K2_per_mol_of_atoms": 0.78, "density_g_per_cm3": 4.53, "volume_Å3_per_atom": 17.84, "magnetic_order": "none", "dimensions_of_bonding": 3, "is_polar": false, "nearest_neighbours_Å": {"Ni–Ga": 2.34, "Ga–Ga": 2.52, "Mg–Ga": 2.71, "Mg–Ni": 2.79}, "neighbours": {"Mg1": "4 Ni (1 at 2.79, 2 at 2.88 and 1 at 3.13 Å), 7 Ga at 2.84 to 3.01 Å and 4 Mg (1 at 3.29, 1 at 3.34 and 2 at 3.43 Å)", "Mg2": "7 Ga at 2.71 to 2.95 Å and 6 Mg at 3.36 to 3.62 Å", "Mg3": "6 Ga at 2.79 to 2.94 Å, 2 Ni at 2.92 Å and 6 Mg at 3.34 to 3.56 Å", "Ni": "4 Ga (2 at 2.34, 1 at 2.37 and 1 at 2.42 Å) and 6 Mg at 2.79 to 3.13 Å", "Ga1": "3 Ni (2 at 2.34 and 1 at 2.42 Å), 1 Ga at 2.70 Å and 6 Mg at 2.82 to 3.01 Å", "Ga2": "2 Ga at 2.52 and 2.53 Å and 7 Mg at 2.71 to 2.95 Å", "Ga3": "1 Ni at 2.37 Å, 1 Ga at 2.53 Å and 7 Mg at 2.79 to 2.92 Å"}, "shortest_distances_of_other_pairs_Å": {"Ni–Ni": 3.47}, "lowest_mixture_of_other_formulas": [{"formula": "MgGa", "space_group": "Cmcm", "share_of_atoms": 0.571, "formation_energy_eV_per_atom": -0.173, "structure_is_by_analogy": true}, {"formula": "MgNiGa", "space_group": "Cmcm", "share_of_atoms": 0.429, "formation_energy_eV_per_atom": -0.383, "structure_is_from": "our own calculations"}], "energy_above_that_mixture_meV_per_atom": 33}, "structure": {"cell": {"a": 9.661, "b": 4.042, "c": 13.499, "beta": 108.68}, "sites": [["Mg", "4i", 0.0239, 0, 0.3846], ["Mg", "4i", 0.1029, 0, 0.9172], ["Mg", "4i", 0.2461, 0, 0.2394], ["Ni", "4i", 0.2606, 0, 0.6065], ["Ga", "4i", 0.353, 0, 0.4599], ["Ga", "4i", 0.3856, 0, 0.9215], ["Ga", "4i", 0.4654, 0, 0.7603]], "relaxed_in": "r²SCAN", "before_relaxation": {"source": "a calculated one from the Alexandria database", "space_group": "C2/m", "cell": {"a": 9.831, "b": 3.972, "c": 13.82, "beta": 107.99}, "sites": [["Mg", "4i", 0.0193, 0, 0.3825], ["Mg", "4i", 0.106, 0, 0.9177], ["Mg", "4i", 0.2466, 0, 0.242], ["Ni", "4i", 0.2656, 0, 0.6134], ["Ga", "4i", 0.3518, 0, 0.4628], ["Ga", "4i", 0.3841, 0, 0.9221], ["Ga", "4i", 0.4723, 0, 0.7631]]}}, "notes_on_the_results": {"notes": ["The relaxed crystal is itself among the listed phases, one from Alexandria.", "No lower state came from starting with parallel or opposed spins."]}, "run_times": {"relaxation_and_ground_state": ["The learned potential PET-OMat, first guess at the structure, which DFT may not use (14 atoms): 10 s on 4 vCPUs (AMD EPYC).", "r²SCAN single point, 3 runs (14 atoms): from 15 s (144 k-points, light settings) to 21 s (36 k-points, spin-polarised) on 4 vCPUs, summing to 56 s.", "r²SCAN single point, 8 runs: from 12 s (14 atoms, 144 k-points, spin-polarised, light settings) to 22 s (28 atoms, 72 k-points, spin-polarised, light settings) on 16 vCPUs (AMD EPYC), summing to 2.2 min.", "r²SCAN relaxation, 2 runs (14 atoms): 17 s (144 k-points, 6 steps) and 23 s (400 k-points, 4 steps) on 16 vCPUs (AMD EPYC).", "r²SCAN single point with band energies (14 atoms, 200 k-points, bands at 253 k-points): 22 s on 16 vCPUs (AMD EPYC).", "Together these used 56 vCPU-minutes."]}}